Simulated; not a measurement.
{"formula": "Cu6CoF12", "space_group": "P-1", "property": "orbital make-up of the electronic states", "method": {"name": "r²SCAN+U (U = 3 eV on Cu and 2.3 eV on Co), with Löwdin's projections of the states", "program": "our DFT code", "known_error": "In our tests on eleven compounds of Cr to Ni, VASP's U, which acts on other orbitals than our DFT code's, gave the d states 1 to 9 points more of the valence edge, in one made the lowest empty state another band's, and moved the d states' centre up by up to 0.4 eV and the anion's p down by up to 0.6 in the five where those were compared, while another choice of orbitals often changes a share by 10 to 60% of itself."}, "notes": ["Our DFT code projects the states on free atoms' orbitals, made orthogonal by Löwdin's method, and our own script averages over energy, so counts and shares are approximate.", "A shell's centre is the mean energy of the middle 80% of its filled states, over all its element's atoms, and its marks are the means around their 10% and 90% points. Its count includes its share of the bonds, so a formally empty shell has one too.", "What a shell has below the lowest energy that is counted, as in the 2s bands of N, O and F, is left out, so its count can be short.", "Energies are from the Fermi level, and states are counted down to −12 eV. A shell may have gaps between its marks, so its centre is a mean and needn't be a level. Weight in a distant band can pull a mark far out, and the centre too.", "The U lowers the filled states of the shell that it acts on and raises the empty ones, so these figures depend on its size.", "Densities of states are of both spins, and are converged to about 5%, except beside narrow peaks and in dips. Those at the Fermi level are averaged over about 0.1 eV, so beside a steep edge they take in its tail.", "The rest of the states lies in shells that aren't named, such as most elements' outer s, or in no orbital, as between the atoms. Most metals' empty p shells aren't projected on, so their neighbours' counts and shares take in part of that weight.", "The remaining notes are on the crystal's structure and ground state.", "r²SCAN+U can choose the wrong magnetic order, or give one to a crystal that really has none."], "caution": "The crystal's structure or ground state is in some doubt; see the notes after the results.", "structure": {"cell": {"a": 6.073, "b": 6.076, "c": 6.303, "alpha": 99.45, "beta": 101.17, "gamma": 98.39}, "sites": [["Cu", "2i", 0.1526, 0.5803, 0.3263], ["Cu", "2i", 0.268, 0.084, 0.6052], ["Cu", "2i", 0.3874, 0.6767, 0.8882], ["Co", "1a", 0, 0, 0], ["F", "2i", 0.0495, 0.6813, 0.8852], ["F", "2i", 0.1312, 0.3507, 0.5862], ["F", "2i", 0.1765, 0.9716, 0.2935], ["F", "2i", 0.3042, 0.111, 0.9214], ["F", "2i", 0.3627, 0.7846, 0.604], ["F", "2i", 0.4031, 0.5696, 0.1767]], "relaxed_in": "r²SCAN+U (U = 3 eV on Cu and 2.3 eV on Co)", "starting_structure": "a calculated one from the Alexandria database"}, "values": {"filled_shells": {"Cu 3d": {"electrons_per_atom": 9.4, "centre_eV": -3.74, "lower_mark_eV": -6.6, "upper_mark_eV": -2.3}, "Co 3d": {"electrons_per_atom": 7.1, "centre_eV": -3.74, "lower_mark_eV": -7.2, "upper_mark_eV": -1.7}, "F 2p": {"electrons_per_atom": 5.7, "centre_eV": -5.89, "lower_mark_eV": -7.7, "upper_mark_eV": -3.3}}, "states_at_the_fermi_level_per_eV_per_atom": 0.36, "mean_states_per_eV_per_atom_in_ranges_from_the_fermi_level": {"−1.5 to 0 eV": 0.069, "−0.3 to 0 eV": 0.34, "0 to 0.3 eV": 0.36, "0 to 1.5 eV": 0.14}, "shares_at_the_fermi_level_percent": {"Cu 3d": 83, "F 2p": 14, "the rest": 3}, "states_at_the_fermi_level_per_eV_per_atom_of_its_element": {"Cu 3d": 0.96, "Co 3d": 0.015, "F 2p": 0.078}}, "ground_state": {"method": "r²SCAN+U", "program": "our DFT code", "energy_above_hull_meV_per_atom": 82, "magnetic_order": "ferrimagnetic", "kind_of_order_is_decided_in_this_method": false}, "notes_on_the_results": {"notes": ["Within 1.5 eV of the Fermi level the density of states, per eV and atom and averaged over about 0.1 eV, is highest (0.47) at +0.40 eV. It stays above half of that from −0.28 to +0.53 eV. Unaveraged, it is under 0.002, as in a gap or a very light band, from about −1.62 to −0.32 eV.", "The remaining notes are on the crystal's structure and ground state.", "The lowest calculated mixture of competing phases rests on the fitted energy of Cu, with which that metal's compounds are usually off by 0.1 eV for each of its atoms, and seldom by over 0.3. Alloys and other metal-rich compounds of Cu are left out in r²SCAN+U, and one of them might lower the mixture.", "The magnetic order is undecided, since the lowest states are too close to rank with confidence.", "The electrons with a U may settle in several states, and this is the lowest that a search found in this cell.", "The ground state's Fermi level lies about 0.3 eV above a gap of about 1.4 eV, with 2 electrons between them for every 19 atoms.", "The crystal comes out as a metal with its U, which suits insulators: a U favours moments, and an order of charges or orbitals that would open a gap can be missed."]}, "run_times": {"this_property": ["Our DFT code, r²SCAN+U single point with density of states (19 atoms, 6×6×6 k-mesh, 11×11×11 k-mesh for the density of states, spin-polarised): 4.7 min on 16 vCPUs (AMD EPYC)."]}}